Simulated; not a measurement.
{"formula": "CeAl4", "space_group": "I4/mmm", "property": "plasma frequency and Fermi velocity", "method": {"name": "r²SCAN", "program": "The DFT code and BoltzTraP2 26.3.1", "known_error": "In our tests on 28 metals, its plasma frequencies missed the measured ones by 13% in the median and were mostly too high, most of all in the magnets Fe and FeSn, at 1.7 and 2.6 times the measured."}, "notes": ["BoltzTraP2 interpolated the bands from 180 irreducible k-points. The sums over the Fermi surface are at 300 K, without spin–orbit coupling. The plasma frequency is Drude's, unscreened. All electrons are taken to have one mean free path λ, which isn't calculated. Correlations that make electrons heavier are left out.", "These are the figures of the magnetic order that is given, and can change much with that order.", "Where Ce's 4f states lie at the Fermi level, their correlation can make the real velocity and plasma frequency far lower.", "The remaining notes are on the crystal's structure and ground state.", "r²SCAN leaves the 4f electron of trivalent Ce at the Fermi level, which can make an insulator a metal. A partly filled 4f shell has several states in r²SCAN, and a calculation can end in one that is up to 0.1 eV per atom above the lowest.", "r²SCAN can give a metal moments that are too large, or that the real one lacks, and can choose the wrong order."], "caution": "The crystal's structure or ground state is in some doubt; see the notes after the results.", "structure": {"cell": {"a": 4.292, "c": 11.174}, "sites": [["Ce", "2a", 0, 0, 0], ["Al", "4d", 0, 0.5, 0.25], ["Al", "4e", 0, 0, 0.3868]], "relaxed_in": "r²SCAN", "starting_structure": "a calculated one from the Materials Project"}, "values": {"plasma_frequency_eV": 4.44, "rms_fermi_velocity_1e5_m_per_s": 4.6, "resistivity_times_mean_free_path_1e-16_ohm_m2": 13.2, "lowest_plasma_frequency_eV": 4.38, "highest_plasma_frequency_eV": 4.57, "resistivity_times_mean_free_path_along_best_axis_1e-16_ohm_m2": 12.1, "resistivity_times_mean_free_path_along_worst_axis_1e-16_ohm_m2": 13.8, "spin_polarisation_of_current_percent": -23}, "ground_state": {"method": "r²SCAN", "program": "dft", "energy_above_hull_meV_per_atom": 29, "magnetic_order": "ferromagnetic", "kind_of_order_is_decided_in_this_method": false}, "notes_on_the_results": {"notes": ["The plasma frequency is 4.38 eV in the ab plane and 4.57 along c, with a root mean square of 4.44.", "The resistivity times λ is 13.8 × 10⁻¹⁶ Ω m² in the ab plane and 12.1 along c, with a harmonic mean of 13.2.", "The mean plasma frequency is 2.76 eV for the majority spin and 3.48 eV for the minority spin, which add in squares. In these sums the two spins have 0.48 and 0.25 states per eV and atom, with root-mean-square velocities of 3.52 and 6.18 × 10⁵ m/s. With one relaxation time, the current's spin polarisation is 23%, in favour of the minority spin.", "The remaining notes are on the crystal's structure and ground state.", "Another structure of this formula, one built by analogy with a form of SmAl₄, in space group Imma, lies 8 meV per atom below the crystal.", "The magnetic order is undecided, since the lowest states are too close to rank with confidence."]}, "run_times": {"this_property": ["r²SCAN single point with band energies (5 atoms, 864 k-points, bands at 89 k-points, spin-polarised): 82 s on 4 vCPUs (AMD EPYC).", "r²SCAN single point with band energies, 2 runs (5 atoms, 864 k-points, spin-polarised): 20 s (bands at 320 k-points) and 22 s (bands at 180 k-points) on 16 vCPUs (AMD EPYC).", "BoltzTraP2, band interpolation and Boltzmann transport, 2 runs (5 atoms, 10 bands): 15 s (89 irreducible k-points) and 15 s (180 irreducible k-points) on 4 vCPUs (Intel Xeon).", "Together these used 19 vCPU-minutes."]}}